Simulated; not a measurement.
{"formula": "Ga2Al2As2O9", "space_group": "Pbam", "property": "doping limits", "method": {"name": "r²SCAN supercells of the charged native defects, at one k-point, corrected for their size, and set against HSE06's band edges", "program": "VASP 6.6.1, with our DFT code for the band edges and the permittivity, and pydefect 0.10.1 for the correction", "known_error": "Where two crystals' limits differed by 0.75 eV or more, the one with the lower value had reached the higher measured carrier density in 26 of 26 p-type pairs, mostly against three oxides, and 36 of 47 n-type ones, and in wide gaps the limits can be too hopeful by 0.7 eV or more."}, "notes": ["The limits are from vacancies of Ga, Al, As and O; the vacancy of a whole AsO₃ ion; interstitial Ga, Al, As and O; the antisites O on Ga, O on Al, O on As, Ga on O, Al on O, As on O, As on Ga, As on Al, Ga on Al and Ga on As. Of the sites of O, only three were calculated. Net charges are in brackets, with any spin. With its electrons paired, each is taken at its usual charges, or, if it has none, at growing charges of both signs, up to one that is too great for it, and beyond 4 only as far as its ions' full charges lead. Unpaired electrons are tried where one of those states has a level for them. A listed state needn't be the defect's stable one anywhere in the gap, and at a high charge may include carriers that the host traps beside it. No molecular ion was calculated as an interstitial. The supercell has 60 atoms, and its images lie 9.6 Å apart. There, at one mean-value k-point, away from Γ, VASP relaxed 194 defect structures with PBEsol, and then, with r²SCAN, each defect's best at each charge that it held. A relaxation stops, often at its first step in the second functional, once it is predicted to gain under 4 meV more in the first or 8 meV in the second, and that gain is counted. One that runs out of steps may have up to 50 meV left. The size correction (after Kumagai and Oba) uses a static permittivity of 10.0 to 11.3 by axis.", "A limit is the Fermi level at which the first of these native defects costs nothing, and says nothing of whether a dopant dissolves or is shallow.", "The remaining notes are on the crystal's structure and ground state.", "The gap in r²SCAN is typically 20 to 30% too narrow, by our tests."], "values": {"host_band_gap_eV": 5.0, "p_type_limit_above_valence_band_eV": 1.32, "n_type_limit_below_conduction_band_eV": null, "growth_for_these_limits": "the best for each doping"}, "structure": {"cell": {"a": 7.787, "b": 7.935, "c": 5.645}, "sites": [["Ga", "4g", 0.1559, 0.3376, 0], ["Al", "4e", 0, 0, 0.245], ["As", "4h", 0.1892, 0.6851, 0.5], ["O", "2c", 0, 0.5, 0], ["O", "4g", 0.1177, 0.8988, 0], ["O", "4h", 0.1354, 0.9082, 0.5], ["O", "8i", 0.1501, 0.1942, 0.2664]], "relaxed_in": "r²SCAN", "starting_structure": "a guess, made by putting other elements into another crystal's structure, and relaxing or resizing it with learned potentials"}, "ground_state": {"method": "r²SCAN", "program": "our DFT code", "energy_above_hull_meV_per_atom": 0, "magnetic_order": "none"}, "notes_on_the_results": {"notes": ["Aligned by the mean electrostatic potential, HSE06's valence-band top lies 0.58 eV below r²SCAN's, and its conduction-band bottom 0.35 eV above r²SCAN's, whose gap is 4.07 eV with the supercell's settings. The chemical potentials are bounded by the crystal's competing phases, calculated in our DFT code with r²SCAN at 0 K, and by O₂ at 1000 K and 1 bar, with free energies from CODATA and the NIST-JANAF tables. Any lower form of its own formula is ignored.", "p-type limit: 1.32 eV, counted from the valence-band top into the gap. With the Fermi level there, As on Ga (2+) costs nothing. This is in the growth that favours p-type doping most, with chemical potentials, counted from the elements at 0 K, of −2.90 eV for Ga, −5.95 eV for Al, −0.92 eV for As and −1.54 eV for O, in equilibrium with solid Ga₂O₃ from the Materials Project, solid Al₂O₃ from the Materials Project and solid AlAsO₄ from the Materials Project.", "In that growth, with the Fermi level at the valence-band top, the formation energies, in the order in which the donors would pin it, are −2.64 eV for As on Ga (2+), −2.18 eV for As on Al (2+), −2.05 eV for the O vacancy (2+), −2.67 eV for interstitial Al (3+), −1.64 eV for the O vacancy (3+, spin 1/2), −2.27 eV for interstitial As (5+), −1.31 eV for interstitial Ga (3+), −0.38 eV for As on Ga (+, spin 1/2), −1.45 eV for As on O (4+, spin 1/2), −0.92 eV for interstitial As (3+), −1.39 eV for As on O (5+), −0.80 eV for As on O (3+), −1.01 eV for interstitial As (4+, spin 1/2), −0.80 eV for Ga on O (4+, spin 1/2), −0.47 eV for Ga on O (3+), −0.44 eV for Ga on O (5+), 0.46 eV for the AsO₃ vacancy (3+), 0.72 eV for Al on O (4+, spin 1/2), 0.69 eV for Al on O (3+), 0.65 eV for As on O (2+, spin 1/2), 0.86 eV for interstitial Ga (2+, spin 1/2), 0.48 eV for As on Al (+, spin 1/2), 1.03 eV for interstitial Al (2+, spin 1/2), 1.09 eV for interstitial As (2+, spin 1/2), 2.90 eV for Ga on O (2+, spin 1/2), 3.70 eV for the AsO₃ vacancy (2+, spin 1/2), 7.61 eV for O on Al (4+, spin 1/2), 6.12 eV for O on Ga (3+, spin 1), 4.27 eV for Al on O (2+, spin 1/2), 7.62 eV for O on Al (3+), 2.84 eV for As on O (+), 6.09 eV for O on Ga (2+, spin 1/2), 3.21 eV for interstitial Ga (+), 6.75 eV for O on Al (2+, spin 1/2), 3.91 eV for Ga on O (+), 6.53 eV for Al on O (+), 6.74 eV for O on Ga (+), 7.62 eV for O on As (+) and 8.04 eV for O on Al (+, spin 1). Where a defect costs more at a greater charge, by these energies it never takes that charge with the Fermi level in the gap. For a lower form of Ga on O (5+), Al on O (5+), a lower form of Al on O (2+, spin 1/2) and a lower form of As on O (5+) there is only a rough estimate from PBEsol, by which each would pin the Fermi level later. As on Ga (2+) has 4 O at 1.67 to 1.73 Å, where Ga had 4 O at 1.77 to 1.89 Å.", "n-type limit: not settled, since the whole cell rearranged around O on Al (5−), which might pin first. The structures that did settle put it at 1.28 eV or more, counted from the conduction-band bottom into the gap. With the Fermi level at that value, interstitial O (2−) costs nothing. This is with chemical potentials, counted from the elements at 0 K, of −1.98 eV for Ga, −5.04 eV for Al, 0.00 eV for As and −2.16 eV for O, in equilibrium with elemental As, solid Ga₂O₃ from the Materials Project and solid Al₂O₃ from the Materials Project.", "In that growth, with the Fermi level at the conduction-band bottom, the formation energies, in the order in which the acceptors would pin it, are −2.55 eV for interstitial O (2−), −3.48 eV for the As vacancy (3−), −3.33 eV for the Al vacancy (3−), −5.32 eV for O on As (5−), −2.16 eV for the Ga vacancy (3−), −2.81 eV for O on As (4−, spin 1/2), −3.50 eV for O on Ga (5−), −2.41 eV for O on Ga (4−, spin 1/2), −1.02 eV for Ga on As (2−), −1.37 eV for O on As (3−), −0.16 eV for Ga on As (−, spin 1/2), −0.20 eV for the As vacancy (2−, spin 1/2), −0.10 eV for the Al vacancy (2−, spin 1/2), 0.00 eV for O on Al (3−), 0.02 eV for the Ga vacancy (2−, spin 1/2), 0.08 eV for interstitial O (−, spin 1/2), 0.50 eV for O on Ga (3−), 2.11 eV for Ga on O (3−), 1.76 eV for O on As (2−, spin 1/2), 0.94 eV for As on O (−), 2.14 eV for O on Ga (2−, spin 1/2), 3.68 eV for As on O (3−), 3.09 eV for O on Al (2−, spin 1/2), 3.21 eV for Ga on O (2−, spin 1/2), 3.68 eV for As on O (2−, spin 1/2), 6.06 eV for Al on O (3−), 7.14 eV for Al on O (2−, spin 1/2), 4.06 eV for Ga on O (−), 5.59 eV for O on As (−), 5.93 eV for O on Ga (−), 6.26 eV for Al on O (−) and 6.67 eV for O on Al (−). Where a defect costs more at a greater charge, by these energies it never takes that charge with the Fermi level in the gap. For O on Al (4−), a lower form of Ga on O (3−), Ga on O (4−), a lower form of Al on O (3−) and a lower form of As on O (3−) there is only a rough estimate from PBEsol, by which each would pin the Fermi level later. Interstitial O (2−) has 2 Ga at 1.86 to 1.93 Å and 1 As at 2.23 Å, and one O atom has moved 1.3 Å away from it.", "HSE06 often falls short in a gap this wide. DD-RSH-CAM, a hybrid whose exact exchange follows the crystal's screening in r²SCAN, puts the band edges 6.3 eV apart, by our DFT code and without spin–orbit coupling. In oxides that is often 0.5 eV or more too wide. With its edges in place of HSE06's, the same defects would give a p-type limit of 2.22 eV. In our tests on four oxides and nitrides, published n-type limits lay within about 0.2 eV of DD-RSH-CAM's, and three p-type ones between the two hybrids'.", "O on As (3+) and O on As (2+) are left out, since each doesn't hold that charge here, and takes electrons from the valence band or from distant atoms. Ga on Al (2−) and Ga on Al (−) are left out, since each doesn't hold that charge here, and gives electrons to the conduction band or to distant atoms. Whether a defect holds a charge was tested only in PBEsol or r²SCAN, so a state that is left out might be held with the Fermi level between r²SCAN's band edge and HSE06's. A hole or an electron in a wide orbital that is made of a band's own states is taken to move with that band's edge from r²SCAN to HSE06. The formation energies above include that change, which is 0.58 eV for the O vacancy (3+, spin 1/2)."]}, "run_times": {"this_property": ["Our DFT code, r²SCAN single point (30 atoms, 24 k-points): 20 s on 4 vCPUs (Intel Xeon).", "Our DFT code, HSE06 single point with band energies (30 atoms, 16 k-points, bands at 2 k-points): 2.4 min on 16 vCPUs (Intel Xeon).", "Our DFT code, r²SCAN single point with band energies (30 atoms, 54 k-points, bands at 4 k-points): 34 s on 4 vCPUs (Intel Xeon).", "Our DFT code, r²SCAN DFPT Γ-point phonons, permittivity and Born charges with their ground state (30 atoms, 24 k-points, further k-points of its own for the field's response): 80 s on 16 vCPUs (Intel Xeon).", "pydefect, finite-size charge corrections, 272 runs: 1 to 4 s each on 4 vCPUs, summing to 11 min.", "Our DFT code, r²SCAN DFPT permittivity and Born charges with their ground state (30 atoms, 24 k-points, further k-points of its own for the field's response): 19 s on 16 vCPUs (AMD EPYC).", "Our DFT code, RPA@r²SCAN dielectric matrix at one q-point with its ground state (30 atoms, 2 k-points, 1,455 empty bands, 150 eV screening cutoff): 44 s on 16 vCPUs (Intel Xeon).", "Our DFT code, DD-RSH-CAM single point (30 atoms, 16 k-points): 44 s on 16 vCPUs (AMD EPYC).", "Our DFT code, DD-RSH-CAM's screened stand-in single point with band energies (30 atoms, 16 k-points, bands at 2 k-points): 1.8 min on 16 vCPUs (AMD EPYC).", "Its runs, timed or not, include those on the perfect crystal, and any on an element, but not those behind its hull of competing phases."]}}